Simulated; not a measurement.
{"formula": "Ba2Zn4Al3Sn", "space_group": "P-4m2", "property": "relaxed structure and formation energy", "method": {"name": "r²SCAN", "program": "dft", "known_error": "On alloys and other crystals with few anions or none in our tests, it missed measured formation enthalpies by 0.05 eV per atom and volumes by 1.5% on average. Its competing phases and elements may have used any of our builds. Put on one zero, their energies agreed within 0.13 meV per atom in nine of ten, but about one magnetic run in fifty ended in another state."}, "notes": ["A learned potential took the relaxation's first steps, and DFT finished it. No distortion of lower symmetry was looked for, except any that an order of spins or orbitals brings, so the crystal may be unstable against one.", "The values with spin–orbit coupling rest on a further run, with no atom moved. All the others leave it out.", "The hull is built from a list of measured and predicted phases of these elements, in the same method. Most of those were relaxed by a learned potential and then loosely by DFT, which in a few left the potential's cell as it was.", "The states at the Fermi level are averaged over about 0.1 eV.", "A label such as Zn1 counts that element's sites, in the structure's order.", "The formation energy is relative to bcc Ba, hcp Zn, fcc Al and grey Sn.", "Our list of phases has no other structure of this formula, so none was compared.", "r²SCAN puts grey tin, the reference for Sn, about 0.1 eV per atom too far below white tin, the metal (against the real difference in Mehl et al., arXiv:2010.07168). So a metal's formation energy can be about 0.1 eV too high for each Sn atom, as our fit to measured intermetallics also finds, with a wide scatter. That changes its energy above the hull only where elemental Sn is a competing phase."], "values": {"formation_energy_eV_per_atom": -0.293, "energy_above_hull_meV_per_atom": 74, "cohesive_energy_eV_per_atom": 2.69, "band_gap_eV": 0.0, "states_at_fermi_level_per_eV_per_atom": 0.4, "unenhanced_sommerfeld_coefficient_mJ_per_K2_per_mol_of_atoms": 0.94, "density_g_per_cm3": 5.26, "volume_Å3_per_atom": 23.21, "magnetic_order": "none", "formation_energy_with_spin_orbit_eV_per_atom": -0.293, "band_gap_with_spin_orbit_eV": 0.0, "states_at_fermi_level_with_spin_orbit_per_eV_per_atom": 0.4, "dimensions_of_bonding": 3, "is_polar": false, "nearest_neighbours_Å": {"Zn–Al": 2.64, "Zn–Sn": 2.78, "Ba–Zn": 3.47}, "neighbours": {"Ba": "8 Zn (4 at 3.47 and 4 at 3.55 Å), 6 Al (4 at 3.50 and 2 at 3.66 Å) and 2 Sn at 3.66 Å", "Zn1 and Zn2": "4 Al at 2.64 Å, 4 Zn at 3.22 Å and 4 Ba at 3.55 Å", "Zn3": "3 Al (1 at 2.66 and 2 at 2.78 Å), 2 Sn at 2.78 Å and 4 Ba at 3.47 Å", "Al1": "4 Zn at 2.78 Å, 4 Sn at 3.22 Å and 4 Ba at 3.66 Å [distorted cuboctahedron]", "Al2": "5 Zn (4 at 2.64 and 1 at 2.66 Å) and 4 Ba at 3.50 Å", "Sn": "4 Zn at 2.78 Å, 4 Al at 3.22 Å and 4 Ba at 3.66 Å [distorted cuboctahedron]"}, "lowest_mixture_of_other_formulas": [{"formula": "BaAl4", "space_group": "I4/mmm", "share_of_atoms": 0.333, "formation_energy_eV_per_atom": -0.28, "structure_is_from": "the Materials Project"}, {"formula": "BaZn13", "space_group": "Fm-3c", "share_of_atoms": 0.311, "formation_energy_eV_per_atom": -0.216, "structure_is_from": "the Materials Project"}, {"formula": "BaZnSn", "space_group": "P6_3/mmc", "share_of_atoms": 0.3, "formation_energy_eV_per_atom": -0.636, "structure_is_from": "the Materials Project"}, {"formula": "BaZnAl3", "space_group": "I4mm", "share_of_atoms": 0.056, "formation_energy_eV_per_atom": -0.29, "structure_is_by_analogy": true}], "energy_above_that_mixture_meV_per_atom": 74}, "structure": {"cell": {"a": 4.554, "c": 11.189}, "sites": [["Ba", "2g", 0, 0.5, 0.2435], ["Zn", "1a", 0, 0, 0], ["Zn", "1b", 0.5, 0.5, 0], ["Zn", "2g", 0, 0.5, 0.6419], ["Al", "1c", 0.5, 0.5, 0.5], ["Al", "2g", 0, 0.5, 0.8801], ["Sn", "1d", 0, 0, 0.5]], "relaxed_in": "r²SCAN", "before_relaxation": {"source": "a calculated one from the Alexandria database", "space_group": "P-4m2", "cell": {"a": 4.564, "c": 11.333}, "sites": [["Ba", "2g", 0, 0.5, 0.2437], ["Zn", "1a", 0, 0, 0], ["Zn", "1b", 0.5, 0.5, 0], ["Zn", "2g", 0, 0.5, 0.6438], ["Al", "1c", 0.5, 0.5, 0.5], ["Al", "2g", 0, 0.5, 0.8781], ["Sn", "1d", 0, 0, 0.5]]}}, "notes_on_the_results": {"notes": ["No lower state came from starting with parallel spins."]}, "run_times": {"relaxation_and_ground_state": ["The learned potential PET-MAD, first guess at the structure, which DFT may not use (10 atoms): 14 s on 4 vCPUs (AMD EPYC).", "r²SCAN single point, 5 runs (10 atoms): from 10 s (128 k-points, light settings) to 21 s (128 k-points, spin-polarised, light settings) on 4 vCPUs, summing to 81 s.", "r²SCAN relaxation (10 atoms, 192 k-points, 5 steps): 9 s on 16 vCPUs (AMD EPYC).", "r²SCAN single point with band energies (10 atoms, 196 k-points, bands at 111 k-points): 11 s on 16 vCPUs (AMD EPYC).", "r²SCAN single point with density of states (10 atoms, 147 k-points, 1,176-point k-mesh for the density of states): 11 s on 16 vCPUs (AMD EPYC).", "r²SCAN+SOC single point with density of states (10 atoms, 147 k-points, 1,176-point k-mesh for the density of states): 36 s on 16 vCPUs (AMD EPYC).", "Together these used 24 vCPU-minutes."]}}